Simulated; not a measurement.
{"formula": "TaV4B6", "space_group": "Cmmm", "property": "surface energy and work function", "of": {"face": "(0 1 0)", "terminations": ["V, with B at 0.65 Å and B at 1.67 Å beneath it as cut", "V, with B at 0.64 Å and B at 1.60 Å beneath it as cut"]}, "method": {"name": "r²SCAN on a slab", "program": "dft", "known_error": "In our r²SCAN tests, work functions were 0.2 eV too low on average and up to 0.7 (37 faces of 16 crystals), and five elements' mean surface energies within 21% of measurement; compounds' are untested."}, "notes": ["The surface stress is rough: in our test on one face of a metal, it went from 0.8 to 1.9 N/m with the mesh and the thickness.", "The slab's two sides differ, so its energy and stress are their means, and any pair of numbers is in the order of the terminations.", "The slab is bare and stoichiometric. A learned potential (PET-OMat) chose its cut and starting positions, from which r²SCAN relaxed it, with its middle held. A reconstruction may have been missed, and no other thickness was tried.", "The values leave out spin–orbit coupling."], "structure": {"cell": {"a": 3.006, "b": 21.34, "c": 3.106}, "sites": [["Ta", "2a", 0, 0, 0], ["V", "4i", 0, 0.3815, 0], ["V", "4j", 0, 0.1957, 0.5], ["B", "4i", 0, 0.2737, 0], ["B", "4j", 0, 0.0883, 0.5], ["B", "4j", 0, 0.4563, 0.5]], "relaxed_in": "r²SCAN", "starting_structure": "a calculated one from the Open Quantum Materials Database", "slab": {"atoms": 11, "thickness_A": 10.7, "surface_cell": {"a": 3.01, "b": 3.11, "gamma": 90.0}}}, "values": {"mean_surface_energy_J_per_m2": 3.84, "work_function_eV": [3.54, 3.84], "mean_tensile_surface_stress_averaged_over_directions_N_per_m": 1.7, "outer_atoms_move_out_from_slab_middle_A": [{"V": -0.09}, {"V": -0.07}]}, "ground_state": {"method": "r²SCAN", "program": "dft", "energy_above_hull_meV_per_atom": 18, "magnetic_order": "none"}, "notes_on_the_results": {"notes": ["The cut breaks 42.9 V–V (2.72 Å) and 21.4 V–B (2.29 to 2.30 Å) bonds per nm², for the two new faces together."]}, "run_times": {"this_property": ["The learned potential PET-OMat, first guess at the structure, which DFT may not use (11 atoms): 9 s on 4 vCPUs (AMD EPYC).", "The learned potential PET-OMat, screening and relaxations of candidate slabs, 3 runs (at most 112 atoms): from 28 s (1 face) to 4.6 min (15 faces) on 16 vCPUs (AMD EPYC), summing to 6.0 min.", "r²SCAN relaxation in a fixed cell, 3 runs (cell with vacuum): from 15 s (11 atoms, 144 k-points, 5 steps) to 86 s (55 atoms, 36 k-points, 6 steps) on 16 vCPUs (Intel Xeon), summing to 2.8 min.", "r²SCAN single point, 5 runs: from 11 s (11 atoms, 2,268 k-points) to 59 s (55 atoms, 65 k-points, cell with vacuum) on 16 vCPUs, summing to 3.0 min.", "r²SCAN single point (11 atoms, 324 k-points, cell with vacuum): 47 s on 4 vCPUs (Intel Xeon).", "Together these used 3.2 vCPU-hours.", "These runs were for 3 cuts of its faces together."]}}